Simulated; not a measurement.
{"formula": "Ti4GeC2Sb", "space_group": "P-6m2", "property": "plasma frequency and Fermi velocity", "method": {"name": "r²SCAN", "program": "The DFT code and BoltzTraP2 26.3.1", "known_error": "In our tests on 28 metals, its plasma frequencies missed the measured ones by 13% in the median and were mostly too high, most of all in the magnets Fe and FeSn, at 1.7 and 2.6 times the measured."}, "notes": ["BoltzTraP2 interpolated the bands from 340 irreducible k-points. The sums over the Fermi surface are at 300 K, without spin–orbit coupling. The plasma frequency is Drude's, unscreened. All electrons are taken to have one mean free path λ, which isn't calculated. Correlations that make electrons heavier are left out."], "structure": {"cell": {"a": 3.16, "c": 13.049}, "sites": [["Ti", "2g", 0, 0, 0.3289], ["Ti", "2h", "1/3", "2/3", 0.1569], ["Ge", "1a", 0, 0, 0], ["C", "2i", "2/3", "1/3", 0.2436], ["Sb", "1d", "1/3", "2/3", 0.5]], "relaxed_in": "r²SCAN", "starting_structure": "a calculated one from the Open Quantum Materials Database"}, "values": {"plasma_frequency_eV": 4.71, "rms_fermi_velocity_1e5_m_per_s": 4.88, "resistivity_times_mean_free_path_1e-16_ohm_m2": 11.2, "lowest_plasma_frequency_eV": 2.96, "highest_plasma_frequency_eV": 5.37, "resistivity_times_mean_free_path_along_best_axis_1e-16_ohm_m2": 8.81, "resistivity_times_mean_free_path_along_worst_axis_1e-16_ohm_m2": 25.2}, "ground_state": {"method": "r²SCAN", "program": "dft", "energy_above_hull_meV_per_atom": 44, "magnetic_order": "none"}, "notes_on_the_results": {"notes": ["The plasma frequency is 5.37 eV in the ab plane and 2.96 along c, with a root mean square of 4.71. On their own k-mesh, these sums have 0.50 states per eV and atom at the Fermi level.", "The resistivity times λ is 8.81 × 10⁻¹⁶ Ω m² in the ab plane and 25.2 along c, with a harmonic mean of 11.2."]}, "run_times": {"this_property": ["r²SCAN single point with band energies, 2 runs (8 atoms, 441 k-points): 13 s (bands at 81 k-points) and 17 s (bands at 144 k-points) on 4 vCPUs (Intel Xeon).", "r²SCAN single point with band energies, 3 runs (8 atoms, 441 k-points): from 12 s to 21 s (both of those: bands at 320 k-points) on 16 vCPUs (AMD EPYC), summing to 47 s.", "BoltzTraP2, band interpolation and Boltzmann transport, 3 runs (8 atoms, 7 bands): from 5 s (81 irreducible k-points) to 7 s (340 irreducible k-points) on 4 vCPUs (Intel Xeon), summing to 18 s.", "Together these used 16 vCPU-minutes."]}}